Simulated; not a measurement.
{"formula": "HgV2O6", "space_group": "Pbca", "property": "spin–orbit splittings at the band edges", "method": {"name": "r²SCAN with spin–orbit coupling", "program": "dft", "known_error": "In our tests on 11 semiconductors with no atom heavier than tellurium, r²SCAN's split-off energies were typically 5% under the measured ones (in Carrier and Wei, arXiv:cond-mat/0403409), while its gaps are usually too narrow, and its spin splittings have had only one test against measurement (Sakano et al., arXiv:1205.3005)."}, "notes": ["The bands, and so the gap, were made self-consistent with spin–orbit coupling, with no atom moved.", "The crystal has an inversion, which with time reversal keeps every level twofold, so no band's spins are split.", "Coordinates of k are in the reciprocal axes of the conventional cell.", "The remaining notes are on the crystal's structure and ground state.", "In our tests on thirteen oxides of pentavalent V, the gap in r²SCAN was from 13% narrower than the measured one to 30% wider, and more often wider."], "values": {"r²SCAN_gap_without_the_coupling_eV": 2.27, "r²SCAN_gap_with_the_coupling_eV": 2.25, "valence_top_at": "Γ", "conduction_bottom_at": "zone-boundary point k = (0, 0, 0.5)", "valence_spin_splitting_meV": 0, "valence_spin_splitting_coefficient_α_eV_Å": 0, "conduction_spin_splitting_meV": 0, "conduction_spin_splitting_coefficient_α_eV_Å": 0}, "structure": {"cell": {"a": 4.897, "b": 14.412, "c": 5.986}, "sites": [["Hg", "4a", 0, 0, 0], ["V", "8c", 0.0373, 0.1705, 0.4398], ["O", "8c", 0.0612, 0.5967, 0.8768], ["O", "8c", 0.1625, 0.6089, 0.3226], ["O", "8c", 0.2279, 0.2477, 0.0975]], "relaxed_in": "r²SCAN", "starting_structure": "a measured one from the Crystallography Open Database"}, "ground_state": {"method": "r²SCAN", "program": "dft", "energy_above_hull_meV_per_atom": 0, "magnetic_order": "none"}, "notes_on_the_results": {"notes": ["Without the coupling, neither edge is a threefold level that lies clear of the other bands, so no split-off energy is given."]}, "run_times": {"this_property": ["r²SCAN+SOC single point with band energies (36 atoms, 24 k-points, with a search for the band edges over many further k-points): 35 s on 16 vCPUs (AMD EPYC)."]}}